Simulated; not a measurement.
{"material": "amorphous Co₄₁B₂₄Ta₂₀Fe₁₅", "nominal_atomic_percent": {"B": 24.0, "Co": 41.0, "Fe": 15.0, "Ta": 20.0}, "how_its_cells_were_made": "The learned potential PET-OMat-S 1.0 cooled 4 melts of about 100 atoms (starting temperature 3700 to 4300 K) at 100 to 120 K/ps, with its pressure corrected to DFT's, to 45% of their starting temperature, and then to 300 K in a few ps. VASP, in r²SCAN at one k-point, with collinear spin from a ferromagnetic start, then relaxed each glass's atoms and volume at 0 K. So fast a quench leaves more disorder than a real glass has, and the composition may really crystallise or unmix.", "cell": "Number 1 of 4. One cell's values scatter about the glass's.", "atoms_in_the_cell": {"B": 24, "Co": 40, "Fe": 15, "Ta": 20}, "structure": {"method": "A learned potential's quench, relaxed in r²SCAN by VASP.", "cubic_cell_side_angstrom": 10.278, "positions_angstrom": {"B": [[3.86, 10.04, 7.71], [6.25, 2.71, 2.3], [3.43, 9.73, 1.29], [3.46, 3.71, 3.85], [7.17, 8.84, 4.28], [6.93, 2.0, 3.8], [2.01, 0.9, 3.38], [0.77, 8.54, 8.81], [2.29, 9.66, 8.42], [10.08, 6.25, 4.09], [8.02, 7.93, 6.94], [2.64, 8.06, 3.88], [0.75, 2.5, 6.04], [4.69, 5.16, 0.64], [5.36, 5.79, 2.2], [2.17, 4.7, 3.29], [2.22, 3.51, 6.31], [5.92, 0.23, 0.06], [7.14, 4.29, 9.57], [2.03, 4.94, 9.49], [3.28, 2.42, 0.96], [5.18, 7.18, 8.76], [5.55, 9.08, 5.24], [0.23, 2.28, 1.84]], "Co": [[9.58, 0.64, 1.47], [4.41, 0.4, 5.87], [6.05, 0.15, 3.79], [5.43, 8.65, 7.25], [2.59, 1.99, 4.99], [5.68, 0.6, 8.35], [7.02, 6.74, 2.94], [0.51, 4.19, 4.59], [1.42, 6.52, 8.25], [2.11, 2.84, 2.66], [0.25, 1.7, 3.93], [3.31, 1.02, 9.54], [4.45, 3.73, 2.02], [5.24, 8.06, 3.57], [9.27, 9.38, 7.83], [9.6, 2.16, 7.81], [6.71, 7.34, 5.52], [5.39, 4.93, 8.89], [2.92, 4.86, 7.61], [2.52, 5.03, 1.28], [8.43, 0.51, 3.96], [8.57, 2.75, 2.79], [5.85, 6.84, 0.4], [1.12, 8.77, 6.88], [3.54, 6.31, 9.62], [4.69, 2.11, 3.9], [6.76, 4.56, 1.36], [2.01, 0.86, 1.39], [4.17, 3.96, 5.62], [3.62, 8.32, 5.59], [6.5, 4.34, 6.62], [7.02, 6.44, 7.93], [3.2, 7.94, 7.94], [10.06, 0.53, 6.05], [1.68, 9.76, 4.8], [8.55, 5.07, 3.48], [7.11, 1.04, 1.64], [1.66, 2.86, 8.27], [9.62, 8.75, 0.05], [2.1, 9.03, 0.04]], "Fe": [[3.67, 9.93, 3.42], [3.57, 3.75, 9.76], [1.41, 3.01, 0.25], [2.01, 0.9, 7.01], [9.58, 7.09, 2.29], [0.06, 4.69, 9.35], [7.12, 2.6, 8.0], [1.54, 6.56, 3.13], [6.06, 2.13, 5.78], [5.57, 9.16, 1.54], [9.5, 6.98, 8.17], [8.5, 4.51, 8.09], [4.64, 1.09, 1.75], [4.47, 9.03, 9.65], [0.37, 4.46, 6.98]], "Ta": [[6.27, 4.29, 4.04], [8.35, 6.15, 0.32], [3.91, 5.99, 3.97], [1.56, 6.64, 5.72], [8.08, 0.66, 9.55], [9.44, 8.42, 5.0], [8.6, 2.84, 5.49], [3.56, 7.46, 1.63], [0.12, 4.59, 2.06], [4.73, 6.17, 6.67], [8.78, 2.99, 0.24], [7.16, 8.55, 9.18], [7.35, 10.21, 6.41], [0.63, 0.64, 9.52], [0.94, 9.1, 2.43], [0.95, 6.85, 0.41], [8.62, 5.79, 5.82], [8.1, 8.96, 2.08], [4.21, 2.51, 7.58], [5.71, 2.59, 10.23]]}}, "density": {"method": "The volume that VASP's r²SCAN gave after the learned potential's quench.", "known_error": "Against 31 measured amorphous metals it was 3% high on average, and its root-mean-square error in a change was 9%.", "g_per_cm3": 10.8}}